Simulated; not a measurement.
{"formula": "SnVCl6", "space_group": "P-31c", "property": "Bader charges", "method": {"name": "r²SCAN+U+rVV10 (U = 1 eV on V), with Bader's analysis of the density", "program": "our DFT code", "known_error": "In our tests on over 100 crystals, our DFT code's and VASP's mean charges of an element differed by 0.01 e in the median, and by about 0.3 e at most, in perchlorates, where our DFT code's match a calculation with all the electrons."}, "notes": ["A Bader charge is not an oxidation state: in a salt it's usually smaller, and in an alloy it also counts how the atoms share the space.", "Our own script averages the atoms' charges, and gives any maximum of the density on a bond between two like atoms of a non-metal or metalloid to those atoms.", "The values leave out spin–orbit coupling.", "The remaining notes are on the crystal's structure and ground state.", "In our tests on five chlorides and bromides, the gap in r²SCAN with a U was up to 1.5 eV too narrow.", "r²SCAN+U+rVV10 can choose the wrong magnetic order, or give one to a crystal that really has none."], "caution": "The crystal's structure or ground state is in some doubt; see the notes after the results.", "structure": {"cell": {"a": 6.274, "c": 11.708}, "sites": [["Sn", "2a", 0, 0, 0.25], ["V", "2c", "1/3", "2/3", 0.25], ["Cl", "12i", 0.0177, 0.3333, 0.1312]], "relaxed_in": "r²SCAN+U+rVV10 (U = 1 eV on V)", "starting_structure": "a guess, made by putting other elements into another crystal's structure, and relaxing or resizing it with learned potentials"}, "values": {"mean_charges_e": {"Sn": 2.08, "V": 1.49, "Cl": -0.59}, "mean_basin_volumes_Å3": {"Sn": 12.8, "V": 10.9, "Cl": 29.2}}, "ground_state": {"method": "r²SCAN+U+rVV10", "program": "our DFT code", "energy_above_hull_meV_per_atom": 0, "magnetic_order": "antiferromagnetic"}, "notes_on_the_results": {"notes": ["The remaining notes are on the crystal's structure and ground state.", "A non-collinear magnetic order, of which none was calculated, is likely to be lower."]}, "run_times": {"this_property": ["Our DFT code, r²SCAN+U+rVV10 single point with Bader charges (32 atoms, 72 k-points, spin-polarised): 2.0 min on 16 vCPUs (Intel Xeon)."]}}